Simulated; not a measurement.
{"formula": "RbTlNiBr6", "space_group": "P312", "property": "orbital make-up of the electronic states", "method": {"name": "r²SCAN+U+rVV10 (U = 2.4 eV on Ni), with Löwdin's projections of the states", "program": "our DFT code", "known_error": "In our tests on eleven compounds of Cr to Ni, VASP's U, which acts on other orbitals than our DFT code's, gave the d states 1 to 9 points more of the valence edge, in one made the lowest empty state another band's, and moved the d states' centre up by up to 0.4 eV and the anion's p down by up to 0.6 in the five where those were compared, while another choice of orbitals often changes a share by 10 to 60% of itself."}, "notes": ["Our DFT code projects the states on free atoms' orbitals, made orthogonal by Löwdin's method, and our own script averages over energy, so counts and shares are approximate.", "A shell's centre is the mean energy of the middle 80% of its filled states, over all its element's atoms, and its marks are the means around their 10% and 90% points. Its count includes its share of the bonds, so a formally empty shell has one too.", "Energies are from the valence-band top, and states are counted down to −12 eV, or −17 for Rb 4p, Tl 6s, Tl 6p and Br 4p. A shell may have gaps between its marks, so its centre is a mean and needn't be a level. Weight in a distant band can pull a mark far out, and the centre too.", "The U lowers the filled states of the shell that it acts on and raises the empty ones, so these figures depend on its size.", "The shares of the highest filled and the lowest empty state are means over any states that are degenerate with them. Those within 0.3 eV can differ, since a flatter band nearby can outweigh that state.", "The rest of the states lies in shells that aren't named, such as most elements' outer s, or in no orbital, as between the atoms. Most metals' empty p shells aren't projected on, so their neighbours' counts and shares take in part of that weight.", "These states are calculated without spin–orbit coupling, which would split Br 4p, Rb 4p and Tl 6p.", "The remaining notes are on the crystal's structure and ground state.", "In our tests on five chlorides and bromides, the gap in r²SCAN with a U was up to 1.5 eV too narrow.", "With spin–orbit coupling a gap in r²SCAN+U+rVV10 is usually too narrow, so it needn't be nearer the real one than the gap without.", "r²SCAN+U+rVV10 can choose the wrong magnetic order, or give one to a crystal that really has none."], "caution": "The crystal's structure or ground state is in some doubt; see the notes after the results.", "values": {"filled_shells": {"Rb 4p": {"electrons_per_atom": 6.0, "centre_eV": -9.22, "lower_mark_eV": -9.3, "upper_mark_eV": -9.2}, "Tl 6s": {"electrons_per_atom": 1.1, "centre_eV": -5.62, "lower_mark_eV": -10.5, "upper_mark_eV": -4.7}, "Tl 6p": {"electrons_per_atom": 1.4, "centre_eV": null, "lower_mark_eV": null, "upper_mark_eV": -1.5}, "Ni 3d": {"electrons_per_atom": 8.3, "centre_eV": -3.21, "lower_mark_eV": -4.9, "upper_mark_eV": -1.4}, "Br 4p": {"electrons_per_atom": 5.4, "centre_eV": -1.34, "lower_mark_eV": -3.4, "upper_mark_eV": -0.3}}, "shares_within_0.3_eV_of_the_valence_band_top_percent": {"Br 4p": 95, "Ni 3d": 3, "the rest": 1}, "shares_within_0.3_eV_of_the_conduction_band_bottom_percent": {"Br 4p": 55, "Tl 6s": 39, "the rest": 5}, "shares_of_the_highest_filled_state_percent": {"Br 4p": 92, "Ni 3d": 6, "the rest": 1}, "shares_of_the_lowest_empty_state_percent": {"Br 4p": 48, "Tl 6s": 37, "the rest": 15}, "other_spins_edge_below_the_valence_band_top_eV": 0.13, "other_spins_edge_above_the_conduction_band_bottom_eV": 0.04, "top_and_bottom_have_opposite_spins": false}, "structure": {"cell": {"a": 6.845, "c": 7.558}, "sites": [["Rb", "1a", 0, 0, 0], ["Tl", "1d", "1/3", "2/3", 0.5], ["Ni", "1f", "2/3", "1/3", 0.5], ["Br", "6l", 0.376, 0.0217, 0.2984]], "relaxed_in": "r²SCAN+U+rVV10 (U = 2.4 eV on Ni)", "starting_structure": "a calculated one from the Alexandria database"}, "ground_state": {"method": "r²SCAN+U+rVV10", "program": "our DFT code", "energy_above_hull_meV_per_atom": 42, "magnetic_order": "ferromagnetic", "kind_of_order_is_decided_in_this_method": false}, "notes_on_the_results": {"notes": ["Part of Tl 6p lies far down, among the s bands, which pull its lower mark down to −13.9 eV, and can pull its centre too, which comes out at −6.11 eV, so neither is given as a value.", "The highest energy at which Rb 4p holds most of the states is −9.16 eV, and the next band begins 3.50 eV above that.", "The remaining notes are on the crystal's structure and ground state.", "The magnetic order is undecided, since the lowest states are too close to rank with confidence."]}, "run_times": {"this_property": ["Our DFT code, r²SCAN+U+rVV10 single point with density of states (9 atoms, 100 k-points, 800-point k-mesh for the density of states, spin-polarised): 87 s on 16 vCPUs (Intel Xeon)."]}}